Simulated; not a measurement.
{"formula": "Pt3Cd", "space_group": "Cmmm", "property": "plasma frequency and Fermi velocity", "method": {"name": "r²SCAN", "program": "The DFT code and BoltzTraP2 26.3.1", "known_error": "In our tests on 28 metals, its plasma frequencies missed the measured ones by 13% in the median and were mostly too high, most of all in the magnets Fe and FeSn, at 1.7 and 2.6 times the measured."}, "notes": ["BoltzTraP2 interpolated the bands from 480 irreducible k-points. The sums over the Fermi surface are at 300 K, without spin–orbit coupling. The plasma frequency is Drude's, unscreened. All electrons are taken to have one mean free path λ, which isn't calculated. Correlations that make electrons heavier are left out."], "caution": "The crystal's structure or ground state is in some doubt; see the notes after the results.", "structure": {"cell": {"a": 5.767, "b": 7.823, "c": 2.838}, "sites": [["Pt", "2a", 0, 0, 0], ["Pt", "4f", 0.25, 0.25, 0.5], ["Cd", "2b", 0.5, 0, 0]], "relaxed_in": "r²SCAN", "starting_structure": "a calculated one from the Materials Project"}, "values": {"plasma_frequency_eV": 6.37, "rms_fermi_velocity_1e5_m_per_s": 5.55, "resistivity_times_mean_free_path_1e-16_ohm_m2": 7.28, "lowest_plasma_frequency_eV": 5.48, "highest_plasma_frequency_eV": 7.57, "resistivity_times_mean_free_path_along_best_axis_1e-16_ohm_m2": 5.19, "resistivity_times_mean_free_path_along_worst_axis_1e-16_ohm_m2": 9.22}, "ground_state": {"method": "r²SCAN", "program": "dft", "energy_above_hull_meV_per_atom": 0, "magnetic_order": "none"}, "notes_on_the_results": {"notes": ["The plasma frequency is 7.57 eV along c, 5.87 along b and 5.48 along a, with a root mean square of 6.37.", "The resistivity times λ is 5.19 × 10⁻¹⁶ Ω m² along c, 9.02 along a and 9.22 along b, with a harmonic mean of 7.28.", "The remaining notes are on the crystal's structure and ground state.", "Only estimates put some other structures of this formula higher, so one may still be lower. They rest partly on a stored DFT result in the DFT code's r²SCAN, and partly on a structure that a learned potential relaxed, and DFT didn't."]}, "run_times": {"this_property": ["r²SCAN single point with band energies, 3 runs (4 atoms, 704 k-points): from 12 s (bands at 185 k-points) to 15 s (bands at 480 k-points) on 4 vCPUs (AMD EPYC), summing to 41 s.", "BoltzTraP2, band interpolation and Boltzmann transport, 2 runs (4 atoms, 7 bands): 15 s (480 irreducible k-points) and 16 s (185 irreducible k-points) on 4 vCPUs (Intel Xeon).", "Together these used 4.8 vCPU-minutes."]}}